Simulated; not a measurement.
{"material": "amorphous As₂₁S₇₉", "nominal_atomic_percent": {"As": 21.0, "S": 79.0}, "how_its_cells_were_made": "A learned potential (a NEP) cooled 6 melts of about 100 atoms (starting temperature 1200 K) at 0.7 K/ps, under 0.3 GPa, and another, PET-MAD, annealed them. VASP, in r²SCAN+rVV10 without spin, then relaxed each glass's atoms and volume at 0 K. The melts were cooled under a load, which was chosen to bring six trial glasses near their measured densities. So fast a quench leaves more disorder than a real glass has, and the composition may really crystallise or unmix.", "cell": "Number 6 of 6. One cell's values scatter about the glass's.", "atoms_in_the_cell": {"As": 20, "S": 77}, "structure": {"method": "A learned potential's quench, last relaxed in r²SCAN+rVV10 by our DFT code.", "cubic_cell_side_angstrom": 13.932, "positions_angstrom": {"As": [[3.22, 12.25, 9.56], [10.38, 3.98, 5.78], [8.76, 6.77, 13.06], [1.73, 11.51, 2.6], [13.24, 2.31, 10.03], [3.13, 0.89, 1.68], [13.25, 9.49, 9.29], [11.64, 3.58, 1.69], [6.69, 4.35, 9.66], [1.17, 8.72, 6.87], [6.35, 8.28, 8.81], [7.86, 1.96, 4.19], [10.71, 9.81, 13.06], [3.79, 5.79, 12.74], [5.31, 8.93, 2.91], [12.19, 1.27, 6.67], [6.04, 1.77, 7.3], [3.13, 3.63, 3.73], [8.66, 10.68, 8.56], [9.97, 3.41, 12.54]], "S": [[10.0, 11.7, 5.69], [2.04, 2.05, 12.73], [13.9, 11.41, 1.17], [11.21, 6.04, 5.13], [9.56, 3.85, 0.78], [1.4, 8.67, 9.11], [12.85, 8.94, 7.1], [3.16, 4.03, 5.96], [13.46, 6.1, 10.22], [7.39, 8.37, 2.14], [13.59, 8.83, 2.76], [4.07, 9.17, 1.02], [6.12, 2.88, 5.32], [11.76, 0.8, 11.07], [4.09, 0.61, 7.08], [9.14, 3.81, 3.88], [13.35, 0.67, 2.18], [2.2, 2.73, 0.73], [1.25, 10.83, 11.83], [3.14, 4.55, 10.95], [6.09, 13.57, 1.8], [6.44, 13.03, 3.72], [0.99, 5.94, 4.8], [4.56, 7.73, 10.08], [1.27, 12.8, 12.38], [11.51, 3.59, 9.29], [13.72, 13.9, 5.53], [4.96, 12.73, 6.58], [2.52, 1.45, 3.76], [9.49, 7.12, 5.21], [3.21, 10.72, 11.21], [6.51, 10.54, 9.24], [9.27, 7.71, 7.22], [5.33, 1.55, 1.63], [1.03, 4.51, 3.33], [2.04, 7.24, 12.72], [1.54, 9.37, 3.43], [4.99, 3.37, 8.53], [3.67, 2.69, 11.66], [9.37, 6.0, 8.3], [12.95, 13.29, 3.75], [12.1, 12.83, 10.44], [4.91, 8.74, 7.1], [12.31, 7.76, 10.54], [1.89, 10.91, 6.49], [12.92, 3.86, 13.72], [4.44, 6.83, 6.47], [1.25, 4.69, 6.4], [1.12, 6.44, 0.47], [4.65, 12.28, 4.63], [11.13, 12.66, 8.64], [1.4, 11.95, 8.17], [8.68, 11.39, 1.61], [8.22, 10.8, 6.26], [0.04, 1.49, 8.09], [7.8, 2.71, 12.27], [10.58, 11.33, 0.84], [10.3, 7.9, 0.33], [3.57, 11.14, 1.23], [5.38, 7.14, 11.9], [8.61, 10.07, 12.25], [1.7, 13.67, 10.55], [7.88, 2.48, 10.24], [11.52, 1.31, 1.47], [9.98, 5.49, 11.64], [12.33, 3.01, 5.21], [7.7, 4.9, 7.69], [13.14, 5.92, 13.87], [4.66, 6.77, 3.19], [8.63, 8.27, 11.28], [9.09, 12.85, 8.98], [8.51, 9.86, 2.98], [5.71, 6.37, 4.91], [9.67, 13.4, 4.66], [12.73, 5.11, 8.59], [8.96, 0.99, 5.93], [13.82, 9.38, 0.81]]}}, "density": {"method": "The volume that VASP's r²SCAN+rVV10 gave after the learned potential's quench.", "known_error": "It was about 4% under the measured density in 32 chalcogenide glasses and films.", "g_per_cm3": 2.44}, "thermal_conductivity": {"method": "Calculated by the harmonic theory of Allen and Feldman, in r²SCAN+rVV10 without spin, by our plane-wave PAW DFT code. That relaxed the cell's atoms again at its volume, to 0.003 eV/Å, and found its force constants by perturbation theory, at 300 eV and Γ. They were interpolated to 4×4×4 wavevectors, with the long-ranged forces of the Born charges. A mode's diffusivity sums its couplings to the others by the heat flux, and we gave that sum's delta function a Gaussian's standard deviation of 0.62 meV, which is four spacings of the lower half of the modes. The modes have Bose–Einstein statistics, and the structure is frozen at every temperature. Anharmonicity, the long free paths of sound waves, any electrons' heat and a film's interfaces are left out.", "known_error": "It usually reads low, and it failed its check on changes. For about 35 chalcogenide glasses and films at room temperature, it gave a median of about 0.75 of the measured value, and 0.6 to 1.15 for eight in ten. Most bulk selenides read about 0.7, as did Ge₂Sb₂Te₅, the best-measured film, while one laboratory's films and two Te-rich glasses mostly read high. It followed the changes among bulk Ge–Ga–Se glasses, but among like tellurides it did worse than assuming none. Other temperatures are unchecked, and many such glasses soften or crystallise below 600 K.", "at_300_k_w_per_m_k": 0.153, "along_x_y_and_z_at_300_k_w_per_m_k": [0.139, 0.161, 0.159], "by_temperature_w_per_m_k": {"100 K": 0.135, "150 K": 0.144, "200 K": 0.149, "250 K": 0.152, "300 K": 0.153, "400 K": 0.155, "500 K": 0.155, "600 K": 0.156}}, "dielectric_response": {"method": "Perturbation theory in r²SCAN+rVV10 by our DFT code, on one shifted k-point, with the ions' part from the harmonic modes at Γ. One soft mode can dominate that part in a cell.", "known_error": "These weren't checked against measurements, and defect levels in a quenched cell's gap can inflate them. In 99 chalcogenide cells the electronic constant was a median 6% above that of a method in VASP, and the static one 9%.", "electronic_dielectric_constant": 4.89, "static_dielectric_constant": 5.83, "mean_born_charges_e": {"As": 1.59, "S": -0.41}}, "run_times": ["r²SCAN+rVV10 relaxation, perturbation theory with a field and Allen–Feldman sums in our DFT code (97 atoms): 554 s on 16 vCPUs (AMD EPYC)."]}